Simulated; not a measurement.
{"formula": "CH3Cl3Te", "space_group": "P2_1/c", "property": "relaxed structure and formation energy", "method": {"name": "r²SCAN+rVV10", "program": "dft", "known_error": "On molecular and organic crystals with hydrogen in our tests, none with a Hubbard U, it put 14 formation energies 0.1 eV per atom below their measured enthalpies, and made volumes 5% too small, on average. Its competing phases and elements may have used any of our builds. Put on one zero, their energies agreed within 0.13 meV per atom in nine of ten, but about one magnetic run in fifty ended in another state."}, "notes": ["The values with spin–orbit coupling rest on a further run, with no atom moved. All the others leave it out.", "The hull is built from a list of measured and predicted phases of these elements, in the same method. Most of those were relaxed by a learned potential and then loosely by DFT, which in a few left the potential's cell as it was.", "The formation energy leaves out zero-point energy, which matters with so much hydrogen.", "The groups are judged by their atoms' distances, and leave out bonds to metals.", "A label such as H1 counts that element's sites, in the structure's order.", "Our list of phases has no other structure of this formula, so none was compared.", "The gap in r²SCAN+rVV10 is typically 20 to 30% too narrow, by our tests."], "values": {"formation_energy_eV_per_atom": -0.491, "energy_above_hull_meV_per_atom": 8, "cohesive_energy_eV_per_atom": 3.14, "band_gap_eV": 3.31, "gap_is_direct": false, "least_direct_gap_eV": 3.38, "density_g_per_cm3": 2.81, "volume_Å3_per_atom": 18.41, "magnetic_order": "none", "formation_energy_with_spin_orbit_eV_per_atom": -0.486, "band_gap_with_spin_orbit_eV": 3.22, "least_direct_gap_with_spin_orbit_eV": 3.29, "covalent_groups_of_non_metals_per_formula_unit": {"CH3Cl2Te": 1}, "dimensions_of_bonding": 1, "is_polar": false, "nearest_neighbours_Å": {"C–H": 1.09, "C–Te": 2.12, "Te–Cl": 2.38}, "neighbours": {"C": "3 H at 1.09 Å and 1 Te at 2.12 Å", "H1, H2 and H3": "1 C at 1.09 Å", "Te": "1 C at 2.12 Å and 4 Cl (2 at 2.38 to 2.39 and 2 at 2.77 to 2.79 Å)", "Cl1 and Cl2": "1 Te at 2.38 to 2.39 Å", "Cl3": "2 Te at 2.77 and 2.79 Å (118° apart)"}, "lowest_mixture_of_other_formulas": [{"formula": "CH4", "space_group": "I-43m", "share_of_atoms": 0.469, "formation_energy_eV_per_atom": -0.258, "structure_is_from": "the Materials Project"}, {"formula": "TeCl4", "space_group": "C2/c", "share_of_atoms": 0.438, "formation_energy_eV_per_atom": -0.803, "structure_is_from": "the Materials Project"}, {"formula": "Te3Cl2", "space_group": "P2_1/c", "share_of_atoms": 0.062, "formation_energy_eV_per_atom": -0.421, "structure_is_from": "the Materials Project"}, {"formula": "C", "share_of_atoms": 0.031}], "energy_above_that_mixture_meV_per_atom": 8}, "measured": ["Measured at an unlisted temperature: a = 10.307 Å, b = 6.436 Å, c = 10.482 Å and β = 119.86° (Zeitschrift für Naturforschung B 56, 1369, 2001; COD 7223826). The relaxed volume is 2.3% smaller. In the measured cell, the relaxed fractional coordinates put every atom but H within 0.22 Å of its measured place, and every H within 0.55 Å. A measured place of H is often rough, above all where it was found with X-rays, which hardly see H and put it too near the atom that it is bonded to.", "Measured: volume 18.84 Å³/atom (diffraction)."], "structure": {"cell": {"a": 10.332, "b": 6.287, "c": 10.613, "beta": 121.32}, "sites": [["C", "4e", 0.2196, 0.0409, 0.0411], ["H", "4e", 0.1731, 0.582, 0.4567], ["H", "4e", 0.132, 0.1426, 0.0363], ["H", "4e", 0.3061, 0.1335, 0.037], ["Te", "4e", 0.3254, 0.6186, 0.7473], ["Cl", "4e", 0.1569, 0.0359, 0.3119], ["Cl", "4e", 0.1596, 0.5835, 0.1445], ["Cl", "4e", 0.4964, 0.2467, 0.3648]], "relaxed_in": "r²SCAN+rVV10", "before_relaxation": {"source": "a measured one from the Crystallography Open Database", "space_group": "P2_1/c", "cell": {"a": 10.307, "b": 6.436, "c": 10.482, "beta": 119.86}, "sites": [["C", "4e", 0.2329, 0.0614, 0.0421], ["H", "4e", 0.1607, 0.5257, 0.461], ["H", "4e", 0.1825, 0.1866, 0.0489], ["H", "4e", 0.314, 0.1012, 0.0239], ["Te", "4e", 0.322, 0.6065, 0.7416], ["Cl", "4e", 0.1493, 0.0461, 0.2981], ["Cl", "4e", 0.1561, 0.6109, 0.1316], ["Cl", "4e", 0.496, 0.2412, 0.3675]]}}, "notes_on_the_results": {"notes": ["DFT reaches this structure both by itself and after a learned potential has taken the relaxation's first steps. No distortion of lower symmetry was looked for, except any that an order of spins or orbitals brings, so the crystal may be unstable against one.", "Through its 1 C and 4 Cl, Te shares corners with 2 Te (Te–Cl–Te 118°).", "The strongest bonds, judged by their lengths, form chains, and the shortest contact between those is H–Cl at 2.93 Å. Between atoms other than H it is Cl–Cl at 3.30 Å.", "The formation energy is relative to graphite, H₂ molecules, trigonal Te and Cl₂ molecules.", "No moments survive from a start with parallel spins.", "The band gap is indirect, from the zone-boundary point k = (0.5, 0, 0) to Γ. The least direct gap lies at a point near k = (0.06, 0, 0.08). Here k is in the reciprocal axes of the conventional cell."]}, "run_times": {"relaxation_and_ground_state": ["The learned potential PET-MAD, first guess at the structure, which DFT may not use (32 atoms): 15 s on 4 vCPUs (AMD EPYC).", "r²SCAN+rVV10 single point, 2 runs (32 atoms, 16 k-points, spin-polarised): 12 to 14 s each on 16 vCPUs (AMD EPYC).", "r²SCAN+rVV10 single point (32 atoms, 12 k-points): 26 s on 4 vCPUs (AMD EPYC).", "r²SCAN+rVV10 relaxation, 4 runs (32 atoms): from 17 s (72 k-points, 2 steps) to 39 s (16 k-points, 15 steps) on 16 vCPUs (AMD EPYC), summing to 98 s.", "r²SCAN+rVV10 single point with band energies, 3 runs (32 atoms, 24 k-points): from 8 s (bands at 10 k-points) to 10 s (bands at 54 k-points) on 16 vCPUs (AMD EPYC), summing to 27 s.", "r²SCAN+rVV10+SOC single point with band energies (32 atoms, 12 k-points, bands at 13 k-points): 24 s on 16 vCPUs (AMD EPYC).", "Together these used 49 vCPU-minutes."]}}